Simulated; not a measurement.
{"title": "A matched pair for the selective deposition of Co: Co(CO)₃(NO), with BuSH as the inhibitor, on TiN(100) and on SiO₂", "precursor": "Co(CO)₃(NO) [tricarbonyl(nitrosyl)cobalt]", "inhibitor": "BuSH [butanethiol]", "co-reactant": "H₂ [hydrogen]", "series": ["Selective deposition: Co(CO)₃(NO) [tricarbonyl(nitrosyl)cobalt], after BuSH [butanethiol], on two surfaces. The first is each member in turn, and the second is amorphous SiO₂ with 4.1 OH per nm²", "Selective deposition: each precursor, after BuSH [butanethiol], on two surfaces. The first is bare TiN(100), and the second is amorphous SiO₂ with 4.1 OH per nm²"], "method": "Plane-wave PAW DFT, on periodic slabs. Learned potentials quenched any glass and proposed the poses and paths, and r²SCAN+rVV10 refined the lowest, so it gives the structures, bond lengths and charges. The other functionals' energies are single points on those structures, with hybrids only where the slab has a gap. A lower pose or path may exist, and only a few sorts of first reaction were searched. On a layer those were up to three sorts at what is left of the surface, and one attack on the inhibitor.", "known_errors": "Such calculations failed our test of whether they predict a measured selectivity. A kinetic rule, which we fixed beforehand, turned their energies into a call of growth on one surface, on the other, or with no selectivity. It was right for 22 of 50 published cases (44%), where always saying “no selectivity” is right for 25. Of the 25 selective cases it got 6 and had 3 backwards, and it called 9 of the other 25 selective. Where all the functionals agreed it was right for 19 of 38. On 24 further cases it got 11, as does that same guess. This tests the slabs, the energies and that rule together, and says nothing of any one energy's accuracy. The simpler comparisons of rates that are given here weren't tested themselves, and neither they nor the methods' agreement should be read as a forecast of whether or where a film grows. Each surface is one small, ideal patch, which is taken to stay as it is. A rate is that of the most reactive site that was found, however scarce, so a face with few such sites can seem as reactive as one with many. Steps, grain boundaries, dirt, later reactions, the precursor's decomposition in the gas and the growth of nuclei are left out, so a ratio of first steps' rates isn't a film's selectivity. This method's transition states missed our check against measurements: r²SCAN+rVV10 put 18 of 19, mostly of small molecules on silicon and metals, lower against the gas than experiments do, and was off by 0.38 eV on average (76% of their mean size, or 3.7 decades in a rate at 250 °C), and rev-vdW-DF2 by 0.30 eV (59%). A second check judged r²SCAN+rVV10's mean errors by pass marks that we fixed beforehand. Its measurements are mostly of small molecules, and its desorptions mostly of weakly bound ones, near 200 K. The 55 free-energy barriers to desorption from metals were 22% off, mostly too high, which passes, but is no better than guessing one value for all (rev-vdW-DF2 was 30% off, mostly too low, and misses). Without Au and Ag r²SCAN+rVV10's error is 32%, which would miss. The 31 on bare oxides and graphite were 18% off, which passes (rev-vdW-DF2 was 29% off, and misses). The 20 prefactors of desorption were 1.5 decades off, mostly too high, which only just passes, but is no better than guessing one value for all. The 16 free-energy barriers to a first reaction on metals were 26% off, mostly too low, which misses (rev-vdW-DF2 was 26% off, mostly too low, and misses). The 14 free-energy barriers to a layer's decomposition on metals were 51% off, mostly too high, which misses, and is no better than guessing one value for all (rev-vdW-DF2 was 50% off, and misses). The worst was four times too high, in a perfect layer that left its fragments no free site, and 3 more layers gave no value. The 10 chances that a precursor reacts at a collision were 4.2 decades off, too high in 8, which misses, and is no better than guessing one value for all (rev-vdW-DF2 was 4.0 decades off, too high in 8, and misses). About half of those references are our estimates from the dose that saturates a face, whereas the calculation is for its best site. The 12 chances that H₂ or CH₄ reacts at a collision with a metal were 1.6 decades off, too high in 12, which passes (rev-vdW-DF2 was 1.0 decades off, too high in 10, and passes). The 43 full layers' densities were 27% off, which misses. On metals the outcome was right for 42 of 43 molecules that react on heating, and 18 of 27 that leave whole, which misses. Another 5 of its slowest cases hadn't ended. No rate was checked for a precursor of Mo, Ru or Hf, on a native oxide, or for any precursor on a layer. The SiO₂ slab isn't in its lowest form. The values here count from the slab as it was prepared, unless they say otherwise.", "definitions": "Energies are electronic ones, in eV, with no zero-point term. A binding energy, a top and a reaction energy count from the surface and the molecule apart, and are negative where they lie lower. A reaction's top is its highest saddle, or what stands in for one, and its products may lie higher still. Its barrier is that top above the whole molecule's bound state, as it's given. No barrier was searched between that state and the gas or a path's start, so the desorption barrier is taken as the binding's size. A reaction's values are those of the site where its path was followed, and its product may lie lower at another. A table of the fastest reaction's rates takes each method's own fastest at each temperature. But on a layer each reaction's way in from the gas was followed too, and gives the top where it's the harder step. A layer's loss counts from the intact layer, with any co-reactant apart. It's that of one of the better-held molecules, so a weaker one may go sooner, and the last ones later. A method that has no value for it is given r²SCAN+rVV10's in the fates. Those and the uptakes are a freshly dosed layer's, before any co-reactant. A star marks what is bound to the surface, and ·H a molecule or ligand that has taken up a hydrogen.", "rates": {"about": "Rates are by transition-state theory, from each named method's energies on r²SCAN+rVV10's structures, with a value for each temperature. The spread is the range of the methods' logarithms. rev-vdW-DF2 and optB88-vdW are close kin, so their agreement shows little. Gases are ideal, with their translation, rigid rotation, symmetry number and spin. Calculated vibrations are r²SCAN+rVV10's harmonic ones, of the whole molecule and of the surface's light atoms that it engages. A small imaginary one counts as real, and any under 50 cm⁻¹ is raised to that. Vibrations from the clean face are r²SCAN+rVV10's harmonic ones for the same sort of state without the inhibitor, so they leave out any entropy that crowding takes. Estimated vibrations come from a rule of ours, which turns a gas's rigid motions into soft vibrations and is fitted to calculated ones, so their prefactors are only typical ones. On 919 calculated states, most of them outside that fit, it misses the free energy's thermal part by 12% on average (about 13-fold in a rate at 280 °C), and by far more with bulky ligands, so it's shifted to match a like calculated state where there is one. Every site is taken to cover 0.2 nm², to match the calculated one, to ignore its neighbours and to trap each molecule that strikes it while it's empty. Desorption follows from that by detailed balance. “At once” marks a constant over kT/h, about 10¹³ s⁻¹, where this theory fails and no spread is given. A reaction's rate is how fast an unreacted site is converted for good, if that were its only reaction. A product can fall back until its by-product leaves, or until a further step uses it up, which is assumed to take a second. Only the time that a site spends unreacted is counted, so a rate can exceed that step's. A layer's group that leaves as a molecule counts as lost only once it's in the gas. An H atom that splits off an arriving molecule on a metal is assumed not to return. The rate includes the wait for a molecule, so it can't exceed the collisions, and methods that all reach that limit may still differ on the barrier. Tunnelling, other conformers and a weakly bound molecule's free gliding are left out, so the spread isn't the whole error. These are single steps on an ideal face, and not rates of growth.", "celsius": [150, 250, 350], "pressures_Pa": {"precursor": 10, "inhibitor": 100, "co-reactant": 100}}, "surfaces": {"TiN(100)": {"is": "bare TiN(100)", "work_function_eV": {"r²SCAN+rVV10": 2.79}}, "SiO₂": {"is": "amorphous SiO₂ with 4.1 OH per nm²", "note": "This is one patch of 1.5 nm² of one glass, whose sites differ from each other and from other patches'. It has strained small rings, and hollows about 5 Å deep.", "slab's_band_edges_from_the_vacuum_eV": {"r²SCAN+rVV10": {"highest_filled": -8.15, "lowest_empty": -1.93}, "HSE06-D3(BJ)": {"highest_filled": -9.09, "lowest_empty": -1.75}}}}, "precursor_on_the_clean_surfaces": {"TiN(100)": {"cell": "1.16 nm², 104 atoms before the gas, 3×3 k-points and 540 eV", "doubts": ["Some of these results are doubtful; see the notes after them."], "whole_molecule": {"held_by": "1 bond between its N and the face's Ti, 3 bonds between its O and the face's Ti and 1 bond between its Co and the face's Ti", "shortest_distances_Å": {"its N to the face's Ti": 1.87, "its O to the face's Ti": 1.91, "its Co to the face's Ti": 2.92}, "its_most_stretched_bond": "Co–N, by 23%", "bader_charge_of_the_bound_molecule_e": -1.91, "binding_energy_eV": {"r²SCAN+rVV10": -2.66, "rev-vdW-DF2": -1.92, "optB88-vdW": -2.23, "spread": "0.74 eV (28%)"}, "vibrations": "calculated", "desorption": {"log10_prefactor_per_second_at_250_C": 20.1, "log10_rate_constant_per_second": {"r²SCAN+rVV10": [-11.2, -5.2, -1.1], "rev-vdW-DF2": [-2.4, 1.9, 4.8], "optB88-vdW": [-6.1, -1.0, 2.3], "spread": [8.8, 7.1, 5.9]}}}, "fastest_reaction_by_r²SCAN+rVV10_at_250_C": {"equation": "Co(CO)₃(NO) → O* + C₃CoNO₃*", "doubts": ["Some of these results are doubtful; see the notes after them."], "sort": "scission of its N–O bond", "lengths_at_its_top_Å": {"N–O, parting": 1.9}, "bader_charge_of_the_gas's_atoms_at_its_end_e": -2.54, "barrier_eV": {"r²SCAN+rVV10": 0.71, "rev-vdW-DF2": 0.68, "optB88-vdW": 0.58, "spread": "0.13 eV (18%)"}, "reaction_energy_eV": {"r²SCAN+rVV10": -3.5, "rev-vdW-DF2": -2.59, "optB88-vdW": -3.04, "spread": "0.91 eV (26%)"}, "vibrations": "calculated", "log10_prefactor_per_second_at_250_C": 14.0, "notes_on_the_results": {"doubts": ["Its reaction energy is that of a lower form of the product, to which no way was calculated."]}}, "log10_rate_of_the_fastest_reaction_per_site_per_second": {"r²SCAN+rVV10": [4.3, 4.2, 4.2], "rev-vdW-DF2": [4.3, 4.2, 4.2], "optB88-vdW": [4.3, 4.2, 4.2], "spread": [0.0, 0.0, 0.0]}, "other_reactions": [{"equation": "Co(CO)₃(NO) → Co(CO)₂(NO)* + CO*", "doubts": ["Some of these results are doubtful; see the notes after them."], "r²SCAN+rVV10": {"reaction_energy_eV": -2.22}, "notes_on_the_results": {"doubts": ["Its top is a constrained structure, and no saddle.", "At 250 °C its product mostly falls back.", "Its reaction energy is that of a lower form of the product, to which no way was calculated."]}}, {"equation": "Co(CO)₃(NO) → Co(CO)₃* + NO*", "doubts": ["Some of these results are doubtful; see the notes after them."], "r²SCAN+rVV10": {"reaction_energy_eV": -2.93}, "notes_on_the_results": {"doubts": ["Its saddle is very loose, or another motion's.", "Its reaction energy is that of a lower form of the product, to which no way was calculated."]}}], "notes_on_the_results": {"doubts": ["The bound molecule has a bond far longer than in the gas (Co–N, by 23%), so it's only loosely called whole.", "The program warned of the electronic state or energy of the bound molecule (density in vacuum)."]}}, "SiO₂": {"cell": "1.45 nm², 101 atoms before the gas, 1×1 k-points and 540 eV", "whole_molecule": {"held_by": "1 hydrogen bond between its O and the face's H", "shortest_distances_Å": {"its O to the face's H": 1.9}, "bader_charge_of_the_bound_molecule_e": 0.01, "binding_energy_eV": {"r²SCAN+rVV10": -0.7, "rev-vdW-DF2": -0.58, "optB88-vdW": -0.87, "HSE06-D3(BJ)": -0.76, "ωB97M-V": -0.69, "spread": "0.29 eV (41%)"}, "vibrations": "calculated", "desorption": {"log10_prefactor_per_second_at_250_C": 17.6, "log10_rate_constant_per_second": {"r²SCAN+rVV10": [10.5, 11.9, 12.8], "rev-vdW-DF2": [12.0, "at once", "at once"], "optB88-vdW": [8.6, 10.3, 11.5], "HSE06-D3(BJ)": [9.9, 11.4, 12.4], "ωB97M-V": [10.6, 12.0, 12.9], "spread": [3.4, null, null]}}}, "fastest_reaction_by_r²SCAN+rVV10_at_250_C": {"equation": "Co(CO)₃(NO) → Co(CO)₂(NO)* + CO", "sort": "loss of its CO to the gas", "lengths_at_its_top_Å": {"Co–C, parting": 2.87, "Co–O, forming": 2.42}, "barrier_eV": {"r²SCAN+rVV10": 1.59, "rev-vdW-DF2": 1.5, "optB88-vdW": 1.44, "HSE06-D3(BJ)": 1.38, "ωB97M-V": 1.09, "spread": "0.50 eV (31%)"}, "top_eV": {"r²SCAN+rVV10": 0.89, "rev-vdW-DF2": 0.92, "optB88-vdW": 0.57, "HSE06-D3(BJ)": 0.62, "ωB97M-V": 0.4, "spread": "0.52 eV (58%)"}, "reaction_energy_with_the_by_product_in_the_gas_eV": {"r²SCAN+rVV10": 0.9, "rev-vdW-DF2": 0.9, "optB88-vdW": 0.66, "HSE06-D3(BJ)": 0.65, "ωB97M-V": 0.47, "spread": "0.43 eV (48%)"}, "desorption_barrier_of_the_by_product_eV": {"r²SCAN+rVV10": 0.12, "rev-vdW-DF2": 0.09, "optB88-vdW": 0.14, "HSE06-D3(BJ)": 0.12, "ωB97M-V": 0.12, "spread": "0.05 eV (42%)"}, "vibrations": "calculated", "log10_prefactor_per_second_at_250_C": 14.4}, "log10_rate_of_the_fastest_reaction_per_site_per_second": {"r²SCAN+rVV10": [-10.4, -8.3, -6.8], "rev-vdW-DF2": [-10.8, -8.6, -7.1], "optB88-vdW": [-6.6, -5.2, -4.3], "HSE06-D3(BJ)": [-7.2, -5.7, -4.7], "ωB97M-V": [-4.7, -3.6, -2.9], "spread": [6.1, 5.0, 4.2]}}}, "inhibitor_on_the_clean_surfaces": {"TiN(100)": {"cell": "1.16 nm², 104 atoms before the gas, 3×3 k-points and 510 eV", "whole_molecule": {"held_by": "1 bond between its S and the face's Ti", "shortest_distances_Å": {"its S to the face's Ti": 2.68}, "bader_charge_of_the_bound_molecule_e": -0.04, "binding_energy_eV": {"r²SCAN+rVV10": -1.06, "rev-vdW-DF2": -0.93, "optB88-vdW": -1.07, "spread": "0.14 eV (13%)"}, "vibrations": "calculated", "desorption": {"log10_prefactor_per_second_at_250_C": 17.6, "log10_rate_constant_per_second": {"r²SCAN+rVV10": [6.0, 8.3, 9.8], "rev-vdW-DF2": [7.6, 9.6, 10.8], "optB88-vdW": [5.9, 8.2, 9.7], "spread": [1.7, 1.4, 1.1]}}}, "fastest_reaction_by_r²SCAN+rVV10_at_250_C": {"equation": "BuSH → SBu* + H*, by S–H scission, with the H going to the face's N", "doubts": ["Some of these results are doubtful; see the notes after them."], "sort": "scission of its S–H bond at the face's N", "lengths_at_its_top_Å": {"S–H, parting": 1.55, "H–N, forming": 1.45}, "bader_charge_of_the_gas's_atoms_at_its_end_e": -0.27, "barrier_eV": {"r²SCAN+rVV10": 0.28, "rev-vdW-DF2": 0.32, "optB88-vdW": 0.36, "spread": "0.08 eV (29%)"}, "vibrations": "calculated and estimated", "log10_prefactor_per_second_at_250_C": 13.4, "notes_on_the_results": {"doubts": ["By r²SCAN+rVV10 at 250 °C its H could return within a second, so its rate holds only if that H is carried off."]}}, "other_reactions": [{"equation": "BuSH → SBu* + H*, by S–H scission, on the face's metal atoms"}, {"equation": "BuSH → SH* + C₄H₉*"}]}, "SiO₂": {"cell": "1.45 nm², 101 atoms before the gas, 1×1 k-points and 540 eV", "whole_molecule": {"held_by": "2 hydrogen bonds between its S and the face's H", "shortest_distances_Å": {"its S to the face's H": 2.17}, "bader_charge_of_the_bound_molecule_e": 0.09, "binding_energy_eV": {"r²SCAN+rVV10": -0.94, "rev-vdW-DF2": -0.9, "optB88-vdW": -1.14, "HSE06-D3(BJ)": -1.03, "ωB97M-V": -0.94, "spread": "0.24 eV (26%)"}, "vibrations": "calculated", "desorption": {"log10_prefactor_per_second_at_250_C": 17.4, "log10_rate_constant_per_second": {"r²SCAN+rVV10": [7.6, 9.5, 10.8], "rev-vdW-DF2": [8.1, 9.9, 11.1], "optB88-vdW": [5.2, 7.5, 9.1], "HSE06-D3(BJ)": [6.5, 8.6, 10.0], "ωB97M-V": [7.6, 9.5, 10.8], "spread": [2.9, 2.4, 2.0]}}}, "fastest_reaction_by_r²SCAN+rVV10_at_250_C": {"equation": "OH* + BuSH → SBu* + H₂O", "sort": "condensation of its S–H with the face's O–H group", "lengths_at_its_top_Å": {"S–H, parting": 1.68, "Si–O, parting": 1.74, "H–O, forming": 1.16, "Si–S, forming": 2.47}, "barrier_eV": {"r²SCAN+rVV10": 1.61, "rev-vdW-DF2": 1.58, "optB88-vdW": 1.62, "HSE06-D3(BJ)": 1.64, "ωB97M-V": 1.73, "spread": "0.15 eV (9%)"}, "top_eV": {"r²SCAN+rVV10": 0.67, "rev-vdW-DF2": 0.68, "optB88-vdW": 0.47, "HSE06-D3(BJ)": 0.61, "ωB97M-V": 0.79, "spread": "0.32 eV (48%)"}, "desorption_barrier_of_the_by_product_eV": {"r²SCAN+rVV10": 0.2, "rev-vdW-DF2": 0.06, "optB88-vdW": 0.13, "HSE06-D3(BJ)": 0.06, "ωB97M-V": 0.17, "spread": "0.14 eV (70%)"}, "vibrations": "calculated", "log10_prefactor_per_second_at_250_C": 11.9}, "other_reactions": [{"equation": "BuSH → SBu* + H*, by S–H scission, opening one of the face's Si–O bonds", "notes_on_the_results": {"doubts": ["At 250 °C its product mostly falls back.", "A path with a saddle 0.12 eV lower was passed over, for its poorer product or its other stages."]}}]}}, "inhibitor_layers": {"TiN(100)": {"form": "a layer of C₄H₉S from BuSH, held by S–Ti bonds (BuSH → C₄H₉S* + ½ H₂)", "doubts": ["Some of these results are doubtful; see the notes after them."], "molecules_in_the_cell": 10, "molecules_per_nm2": 5.6, "height_Å": 7.6, "bonds_to_the_face": {"S–Ti": {"for_each_molecule": 1.8, "mean_Å": 2.59}}, "share_of_the_face_hidden_from_above": 1.0, "widest_opening_from_above_Å": 0.1, "widest_opening_with_one_missing_Å": 0.3, "energy_of_adding_the_first_eV": {"r²SCAN+rVV10": -1.57, "rev-vdW-DF2": -1.33, "optB88-vdW": -1.49, "spread": "0.24 eV (15%)"}, "loss_by_heat": {"equation": "C₄H₉S* → C₄H₉* + S*", "doubts": ["Like thiolates on this face pass their alkyl to a neighbour's S, over far lower tops. No such path was calculated here, so the layer may go sooner than this.", "Some of these results are doubtful; see the notes after them."], "reaction_energy_eV": {"r²SCAN+rVV10": 2.25, "rev-vdW-DF2": 2.47, "optB88-vdW": 2.38, "spread": "0.22 eV (10%)"}, "vibrations": "calculated and estimated", "notes_on_the_results": {"doubts": ["By r²SCAN+rVV10 at 250 °C its product mostly falls back, so its rate of crossing is an upper limit on its decomposing by this path.", "A stretch of its way has no located saddle, and a higher one may lie there.", "In C₄H₉S* → C₄H₉* + S* nothing was followed to the gas. Its products lie where the path ended, which may be far above their lowest places. So the molecule may decompose nearly as fast as it crosses that top.", "The layer is crowded, in that its weakest molecule gains up to 0.6 eV less than a lone one in r²SCAN+rVV10. Any one molecule's loss can relieve that, so a fast loss may only thin the layer."]}}, "loss_by_H₂": {"equation": "C₄H₉S* + H₂ → BuSH + H* (one of its paths)", "doubts": ["Some of these results are doubtful; see the notes after them."], "vibrations": "calculated", "notes_on_the_results": {"doubts": ["A stretch of its way has no located saddle, and a higher one may lie there.", "This is of H₂'s binding. No bound state of the whole molecule was found.", "The layer is crowded, in that its weakest molecule gains up to 0.6 eV less than a lone one in r²SCAN+rVV10. Any one molecule's loss can relieve that, so a fast loss may only thin the layer."]}}, "notes_on_the_results": {"doubts": ["The program warned of the cell with 8 molecules (density in vacuum).", "The program warned of the cell with 10 molecules (density in vacuum).", "The program warned of the cell with 11 molecules (density in vacuum)."]}}, "SiO₂": {"form": "a layer of C₄H₉S from BuSH, held by S–Si bonds, in place of some of the face's OH (BuSH + OH* → C₄H₉S* + H₂O)", "molecules_in_the_cell": 5, "molecules_per_nm2": 3.4, "height_Å": 3.5, "bonds_to_the_face": {"S–Si": {"for_each_molecule": 1.0, "mean_Å": 2.11}}, "share_of_the_face_hidden_from_above": 0.94, "widest_opening_from_above_Å": 1.6, "widest_opening_with_one_missing_Å": 2.4, "face's_protons_left_in_the_cell": {"O–H": 1}, "energy_of_adding_the_first_eV": {"r²SCAN+rVV10": 0.24, "rev-vdW-DF2": 0.19, "optB88-vdW": 0.06, "HSE06-D3(BJ)": 0.06, "ωB97M-V": 0.2, "spread": "0.18 eV (75%)"}, "notes_on_the_results": {"doubts": ["By r²SCAN+rVV10 this form wouldn't be taken up in 100 s at 100 Pa and then stay for a second, between 100 and 300 °C, so the layer may not form.", "At 200 °C, with the inhibitor at 100 Pa and what it gives off at 0.1 Pa, this layer's free energy is about 1.7 eV a cell above that of the clean face, by r²SCAN+rVV10 and a lone molecule's thermal terms. So it would fill only with more of the inhibitor, or less of that gas."]}}}, "precursor_on_a_full_layer": {"TiN(100)": {"cell": "1.78 nm², with 300 atoms in the slab and its layer, 2×2 k-points and a cutoff of 540 eV", "not_searched": ["The clean face's reaction Co(CO)₃(NO) → Co(CO)₂(NO)* + CO* wasn't searched here."], "whole_molecule": {"held_by": "no bond or hydrogen bond, going by distances", "shortest_distances_Å": {"its C to an inhibitor's H": 2.74}, "height_of_its_Co_above_the_undisturbed_layer's_highest_heavy_atom_Å": 3.8, "bader_charge_of_the_bound_molecule_e": -0.01, "binding_energy_eV": {"r²SCAN+rVV10": -0.28, "rev-vdW-DF2": -0.23, "optB88-vdW": -0.36, "spread": "0.13 eV (46%)"}, "vibrations": "estimated", "desorption": {"log10_rate_constant_per_second": {"r²SCAN+rVV10": ["at once", "at once", "at once"], "rev-vdW-DF2": ["at once", "at once", "at once"], "optB88-vdW": ["at once", "at once", "at once"]}}}, "fastest_reaction_by_r²SCAN+rVV10_at_250_C": {"equation": "Co(CO)₃(NO) → O* + C₃CoNO₃*", "doubts": ["Its way in between the inhibitors wasn't followed all the way from the gas, and may have a higher point.", "Some of these results are doubtful; see the notes after them."], "sort": "scission of its N–O bond", "lengths_at_its_top_Å": {"N–O, parting": 1.81}, "barrier_eV": {"r²SCAN+rVV10": 2.32, "rev-vdW-DF2": 2.94, "optB88-vdW": 2.65, "spread": "0.62 eV (27%)"}, "reaction_energy_eV": {"r²SCAN+rVV10": 0.37, "rev-vdW-DF2": 1.28, "optB88-vdW": 0.75, "spread": "0.91 eV (246%)"}, "vibrations": "from the clean face and estimated", "log10_prefactor_per_second_at_250_C": 10.6, "notes_on_the_results": {"doubts": ["Its saddle wasn't followed down to the reactants and the products.", "The search met a form of the layer that lies 0.61 eV below the one that it was given, and its energies count from that.", "The search moved inhibitors by up to 2.2 Å across the face, and the energies include that. No barrier to those moves was calculated, so the layer may block more than this shows."]}}, "log10_rate_of_the_fastest_reaction_per_site_per_second": {"r²SCAN+rVV10": [-26.4, -21.8, -18.8], "rev-vdW-DF2": [-34.3, -28.1, -23.9], "optB88-vdW": [-29.2, -24.0, -21.5], "spread": [7.9, 6.3, 5.1]}, "notes_on_the_results": {"doubts": ["The search met a form of the layer that lies 0.61 eV below the one that it was given, and its energies count from that."]}}, "SiO₂": "It wasn't calculated, since this layer isn't shown to stay at any of these temperatures, by any of the methods."}, "precursor_on_a_layer_with_one_molecule_missing": {"SiO₂": "It wasn't calculated, since this layer isn't shown to stay at any of these temperatures, by any of the methods."}, "run_times": {"about": "Measured hours of all the calculations that this pair draws on, most of which other records share. A card is a GPU.", "programs": ["dft", "dft", "PET-MAD-S 1.6.0", "dft-python", "simple-dftd3 1.7"], "r²SCAN+rVV10": {"core_hours": 3211.63}, "rev-vdW-DF2": {"core_hours": 219.8}, "optB88-vdW": {"core_hours": 232.23}, "HSE06-D3(BJ)": {"core_hours": 18.09, "card_hours": 0.09}, "ωB97M-V": {"core_hours": 111.64, "card_hours": 0.16}, "searches, and other runs": {"core_hours": 1065.59, "card_hours": 0.29}}}